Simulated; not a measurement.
{"step": "Hacac* → acac* + H*", "abbreviations": {"Hacac": "acetylacetone (enol), C5H8O2", "acac": "acetylacetonate, C5H7O2"}, "face": "IrSi(011)", "about": "Part of a network of reactions for the thermal atomic layer deposition of IrSi on itself. The slab was cut from the crystal at rev-vdW-DF2's lattice (a = 5.556, b = 3.295, c = 6.265 Å), and is 7.4 Å thick, with its lowest 50% of atoms held and Si outermost. In rev-vdW-DF2 it had the lowest surface energy, by only 1 to 3%, of 38 endings of 9 low-index faces that aren't polar, each in its smallest cell, at chemical potentials midway between those of the film's equilibria with its two neighbouring solids. In rev-vdW-DF2's tests of this slab with Cl, CO and an adatom, a finer k-mesh than the energies' moved an energy of adsorption by up to 0.03 eV (1.6%), and more held layers by 0.07 eV (4.1%), where the percentages are of those energies' mean size.", "method": "Plane-wave PAW DFT in our DFT code. rev-vdW-DF2 made the structures and vibrations, from starts that learned potentials proposed, and r²SCAN+rVV10, optB88-vdW and RPBE are single points on those structures. optB88-vdW is close kin to rev-vdW-DF2, so their agreement shows little, and RPBE has no dispersion, so it binds large fragments too weakly. A star marks what is adsorbed. Each fragment is alone in its cell on a clean face, where a film that grows is crowded and rough. Energies are electronic, with no zero-point energy unless they say so. The slab is Ir48Si48, with its lowest 48 atoms held, in a cell of 1.57 nm² by 25 Å, with a dipole correction. Its k-mesh is 2×2 shifted for structures and 2×2 shifted for energies, which are extrapolated from a Gaussian smearing of 0.2 eV. Each energy had a search for lower electronic states. rev-vdW-DF2's also tested for a magnet, and the other methods have spin only where it found one. Wavenumbers are with the slab held still, so by the reduced mass the stretch of a bond to one of its atoms is too low, by up to about half where that atom is much the lighter. Reactants and products are each at their lowest found, and apart, from runs that aren't among those timed here. Free molecules and solids were relaxed in rev-vdW-DF2 too, in cells and meshes of their own, and each method has one cutoff for them and the slab. Atoms count as bonded within 1.22 times the sum of their covalent radii plus 0.1 Å, and hollows of different stacking aren't told apart.", "search": "The learned potential PET-MAD began 18 scans and 40 guesses with the bonds half made, and refined the lowest, which it also tried at 24 other places. Another learned potential climbed from 32 copies of the lowest tops. DFT tried 3 of the lowest paths, and a lower one may exist. Moves between sites and conformers are taken to be faster than the step. One calculator jumped between all these structures, which is the likely cause of any warning on its trajectory's energy.", "known_errors": ["Against 15 barriers of small molecules on Ru, Rh, Ir and NiAl, derived from measurements (three are those of functionals that match molecular beams, one of them RPBE), the mean absolute error was 0.41 eV (46% of the mean size) in rev-vdW-DF2, 0.50 (55%) in r²SCAN+rVV10, 0.35 (39%) in optB88-vdW and 0.16 (18%) in RPBE. On average rev-vdW-DF2 put the 7 from the gas 0.56 eV (77%) too low, the 5 splittings on the surface 0.29 eV (31%) too low and the 3 recombinations 0.28 eV (22%) too high. In rev-vdW-DF2, 29 differences between them of over 0.2 eV (0.87 on average) were 58% off, and 86% had the right sign. So rev-vdW-DF2 missed our pass mark (0.2 eV and 25%, with differences under 50% off and 85% right in sign). RPBE met it. Trends between faces are barely tested. No measured case had a halogen, a precursor or a large ligand, or was on Mo or a silicide.", "A random 162 steps were searched again on PET-MAD alone, about three times as hard and from another seed. In rev-vdW-DF2 its top was over 0.1 eV lower (about 14% of a typical barrier) in 24, and that much higher in 11. Only 10 of the lower ones were converged saddles that lead to the products, and those were at most 0.5 eV lower.", "As a test of the program alone, VASP made r²SCAN+rVV10 single points on the same structures for 1099 steps of smaller fragments without spin. Its barriers differed from our DFT code's by a mean 0.004 eV (0.6% of their mean size), and by at most 0.03."], "outcome": "The top is a saddle that was converged on DFT's forces, with a negative curvature along its mode. DFT relaxations from its two sides gave the structures before and after it. Those could stop at 0.05 eV/Å, so either may be a shelf and no true minimum.", "top_above_the_reactants_eV": {"rev-vdW-DF2": 0.3, "r²SCAN+rVV10": 0.21, "optB88-vdW": 0.42, "RPBE": 0.34, "range": "0.21 eV, 66% of their mean size (0.21 eV without RPBE)"}, "top_above_the_free_molecule_eV": {"rev-vdW-DF2": -1.43, "r²SCAN+rVV10": -1.93, "optB88-vdW": -1.28, "RPBE": 0.04, "range": "1.97 eV, 168% of their mean size (0.65 eV without RPBE)", "signs": "differ, but only by RPBE's"}, "reaction_energy_eV": {"rev-vdW-DF2": -0.47, "r²SCAN+rVV10": -0.65, "optB88-vdW": -0.38, "RPBE": -0.16, "range": "0.49 eV, 118% of their mean size (0.27 eV without RPBE)", "signs": "agree"}, "rates": {"about": "By transition-state theory, at kT/h over the highest in free energy of the top and the two sides, with no tunnelling, diffusion or count of equivalent paths. Where two fragments meet, a constant is per site, and is to be multiplied by both coverages. The adsorbate's atoms vibrate harmonically on a rigid slab, with imaginary modes and those under 50 cm⁻¹ raised to that, which understates the entropy of what is loosely bound.", "°C": [200, 300, 400], "forward": {"rev-vdW-DF2_zero_point_change_to_the_top_eV": -0.17, "rev-vdW-DF2_prefactor_over_the_top_at_300_°C_per_s": "5.6e+12", "log10_rate_constant_per_s": {"rev-vdW-DF2": [11.3, 11.6, 11.8], "r²SCAN+rVV10": [12.2, 12.3, 12.5], "optB88-vdW": [10.0, 10.5, 10.9], "RPBE": [10.9, 11.2, 11.5], "range": [2.2, 1.8, 1.6], "range_without_RPBE": [2.2, 1.8, 1.6]}}, "backward": {"rev-vdW-DF2_zero_point_change_to_the_top_eV": -0.05, "rev-vdW-DF2_prefactor_over_the_top_at_300_°C_per_s": "5.1e+13", "log10_rate_constant_per_s": {"rev-vdW-DF2": [6.0, 7.4, 8.3], "r²SCAN+rVV10": [4.9, 6.5, 7.6], "optB88-vdW": [5.7, 7.1, 8.1], "RPBE": [8.9, 9.8, 10.4], "range": [4.0, 3.3, 2.8], "range_without_RPBE": [1.1, 0.9, 0.7]}}, "from_the_gas": {"about": "Of an ideal gas that is trapped at every collision, and then either leaves or takes this step, on 15 sites a nm².", "collisions_per_site_and_s_at_10_Pa": [8100.0, 7300.0, 6800.0], "log10_chance_per_collision": {"rev-vdW-DF2": [0.0, 0.0, 0.0], "r²SCAN+rVV10": [0.0, 0.0, 0.0], "optB88-vdW": [0.0, 0.0, 0.0], "RPBE": [-5.8, -5.9, -5.8], "range": [5.8, 5.9, 5.8], "range_without_RPBE": [0.0, 0.0, 0.0]}}}, "in_rev-vdW-DF2": {"apart": {"Hacac*": "C to 1 Ir; O to 1 Si; C to 1 Si", "acac*": "C to 1 Ir (×3); O to 1 Si (×2)", "H*": "H to 1 Ir"}, "along_the_path": {"before": {"eV_against_the_top_on_the_structures_mesh": -0.06, "parting_O14–H15_Å": 1.04, "bonded": "C to 1 Ir; O to 1 Si; C to 1 Si"}, "top": {"eV_against_the_top_on_the_structures_mesh": 0.0, "parting_O14–H15_Å": 1.26, "bonded": "C to 1 Ir; O to 1 Si; C to 1 Si; H to 1 Ir"}, "after": {"eV_against_the_top_on_the_structures_mesh": -0.15, "parting_O14–H15_Å": 1.98, "bonded": "C to 1 Ir; O to 1 Si; C to 1 Si; H to 1 Ir"}}, "at_the_top": {"bonds_to_the_slab_Å": {"C5–Ir(s)": [2.23], "O6–Si(s)": [1.69], "C7–Si(s)": [1.99], "H15–Ir(s)": [1.86]}, "own_bonds_Å": {"C1–C5": 1.52, "C5–O6": 1.42, "C5–C7": 1.57, "C7–C9": 1.45, "C9–C10": 1.5, "C9–O14": 1.27, "O14–H15": 1.26}, "bader_charge_e": -1.1, "bader_charges_e": {"C1": 0.04, "C5": 0.4, "O6": -1.29, "C7": -0.51, "C9": 0.8, "C10": 0.01, "O14": -1.06}, "work_function_eV": {"clean": 4.95, "with_it": 4.43}, "d_band_centre_of_the_bonded_atoms_when_clean_eV": -2.11, "largest_move_of_a_slab_atom_Å": 0.26, "wavenumbers_cm-1": "813i 58 87 96 130 149 209 233 270 288 313 382 405 487 517 620 639 703 761 867 921 939 955 986 1005 1018 1076 1091 1149 1222 1330 1339 1366 1406 1412 1418 1419 1561 2901 2940 2987 2995 3000 3030 3060", "structure_Å": "C1 0.00 0.00 2.23; H2 0.26 0.03 3.31; H3 -0.88 -0.65 2.10; H4 -0.25 1.02 1.91; C5 1.20 -0.52 1.46; O6 2.30 0.36 1.63; C7 1.53 -1.98 1.92; H8 0.67 -2.42 2.46; C9 2.79 -2.32 2.56; C10 2.80 -3.28 3.70; H11 2.26 -4.20 3.41; H12 2.27 -2.85 4.56; H13 3.83 -3.54 3.98; O14 3.90 -1.91 2.11; H15 3.77 -1.62 0.89; Ir(s) 0.75 -0.63 -0.72; Si(s) 2.83 0.58 0.05; Si(s) 1.55 -2.77 0.09; Ir(s) 3.44 -1.58 -0.94"}}, "notes": ["No barrier was sought between the gas and its adsorbed state."], "run_times": ["a search for a fragment's poses with the learned potential PET-MAD (111 atoms): 978 s on 16 vCPUs (AMD EPYC).", "a search for a step's saddles with the learned potential PET-MAD (111 atoms): 1,772 s on 16 vCPUs (Intel Xeon).", "rev-vdW-DF2 search for a saddle and its ends in our DFT code, with the learned potential PET-MAD choosing the steps (111 atoms): 846 s on 16 vCPUs (AMD EPYC).", "rev-vdW-DF2 relaxation of a slab in our DFT code (96 atoms): 55 s on 16 vCPUs (AMD EPYC).", "rev-vdW-DF2 single point on a slab in our DFT code, with a search for lower electronic states, 3 runs (96 to 111 atoms): 29 to 743 s each on 16 vCPUs (AMD EPYC, Intel Xeon).", "r²SCAN+rVV10 single point on a slab in our DFT code, with a search for lower electronic states, 2 runs (96 to 111 atoms): 116 to 186 s each on 16 vCPUs (AMD EPYC).", "optB88-vdW single point on a slab in our DFT code, with a search for lower electronic states, 2 runs (96 to 111 atoms): 31 to 76 s each on 16 vCPUs (AMD EPYC, Intel Xeon).", "RPBE single point on a slab in our DFT code, with a search for lower electronic states, 2 runs (96 to 111 atoms): 21 to 56 s each on 16 vCPUs (AMD EPYC, Intel Xeon).", "searches for saddles and their ends with a learned potential, and not DFT (111 atoms): 32 s on one shared H100.", "rev-vdW-DF2 force constants of an adsorbate by finite differences in our DFT code, 3 runs (111 atoms): 695 to 1,212 s each on 16 vCPUs (AMD EPYC, Intel Xeon)."]}